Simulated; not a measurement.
{"formula": "Sb2S3", "space_group": "Pnma", "property": "shifts of the vibrations at Γ with pressure", "method": {"name": "harmonic modes at Γ, from force constants by displacements in r²SCAN+rVV10, in cells with 2% less and more volume, with the shape and atoms relaxed", "program": "Our DFT code, with our own scripts for the modes and their slopes", "known_error": "In our tests on 14 insulators without moments, half of 62 measured slopes, all under 10 cm⁻¹ per GPa, were met within 0.4, and nine in ten within 1.1."}, "notes": ["A Grüneisen parameter is −d ln ν/d ln V, and a slope is that times the frequency over the bulk modulus, both at zero pressure and 0 K.", "Under 50 cm⁻¹ neither a Grüneisen parameter nor a slope counts as a value, since a small error in the forces can change them much.", "In our tests, two codes' Grüneisen parameters differed by up to 0.15 for lines above 170 cm⁻¹, and mostly by up to 0.4 for those from 90 to 150, and none under 90 was compared. For a line near 90 cm⁻¹ that pressure softens fast, they were −5.9 and −4.4.", "Polar modes are taken at their transverse frequencies.", "The values leave out spin–orbit coupling.", "The remaining notes are on the crystal's structure and ground state.", "The gap in r²SCAN+rVV10 is typically 20 to 30% too narrow, by our tests."], "caution": "The crystal's structure or ground state is in some doubt; see the notes after the results.", "values": {"highest_mode_slope_cm-1_per_GPa": -0.8, "highest_mode_gruneisen_parameter": -0.06, "least_gruneisen_parameter_of_modes_from_50_cm-1": -0.4, "modes": [{"frequency_cm-1": 24, "symmetry": "Au", "allowed_in": "neither Raman nor infrared", "gruneisen_parameter": null, "slope_cm-1_per_GPa": null, "kinetic_energy_and_motion": "Sb 84%, S 16%"}, {"frequency_cm-1": 32, "symmetry": "B3u", "allowed_in": "infrared", "gruneisen_parameter": null, "slope_cm-1_per_GPa": null, "kinetic_energy_and_motion": "Sb 73%, S 27%"}, {"frequency_cm-1": 38, "symmetry": "B1g", "allowed_in": "Raman", "gruneisen_parameter": null, "slope_cm-1_per_GPa": null, "kinetic_energy_and_motion": "Sb 98%"}, {"frequency_cm-1": 40, "symmetry": "B3g", "allowed_in": "Raman", "gruneisen_parameter": null, "slope_cm-1_per_GPa": null, "kinetic_energy_and_motion": "Sb 98%"}, {"frequency_cm-1": 44, "symmetry": "B1u", "allowed_in": "infrared", "gruneisen_parameter": null, "slope_cm-1_per_GPa": null, "kinetic_energy_and_motion": "Sb 73%, S 27%"}, {"frequency_cm-1": 48, "symmetry": "B2g", "allowed_in": "Raman", "gruneisen_parameter": null, "slope_cm-1_per_GPa": null, "kinetic_energy_and_motion": "Sb 86%"}, {"frequency_cm-1": 48, "symmetry": "B2u", "allowed_in": "infrared", "gruneisen_parameter": null, "slope_cm-1_per_GPa": null, "kinetic_energy_and_motion": "Sb 90%"}, {"frequency_cm-1": 50, "symmetry": "Ag", "allowed_in": "Raman", "gruneisen_parameter": null, "slope_cm-1_per_GPa": null, "kinetic_energy_and_motion": "Sb 87%"}, {"frequency_cm-1": 52, "symmetry": "Au", "allowed_in": "neither Raman nor infrared", "gruneisen_parameter": 1.6, "slope_cm-1_per_GPa": 3.3, "kinetic_energy_and_motion": "Sb 88%"}, {"frequency_cm-1": 61, "symmetry": "B3g", "allowed_in": "Raman", "gruneisen_parameter": 1.4, "slope_cm-1_per_GPa": 3.3, "kinetic_energy_and_motion": "Sb 89%"}, {"frequency_cm-1": 62, "symmetry": "B1g", "allowed_in": "Raman", "gruneisen_parameter": 1.3, "slope_cm-1_per_GPa": 3.1, "kinetic_energy_and_motion": "Sb 90%"}, {"frequency_cm-1": 65, "symmetry": "B1u", "allowed_in": "infrared", "gruneisen_parameter": 3.5, "slope_cm-1_per_GPa": 8.8, "kinetic_energy_and_motion": "Sb 72%, S 28%"}, {"frequency_cm-1": 69, "symmetry": "B3u", "allowed_in": "infrared", "gruneisen_parameter": 1.6, "slope_cm-1_per_GPa": 4.4, "kinetic_energy_and_motion": "Sb 65%, S 35%"}, {"frequency_cm-1": 73, "symmetry": "Ag", "allowed_in": "Raman", "gruneisen_parameter": 1.2, "slope_cm-1_per_GPa": 3.6, "kinetic_energy_and_motion": "Sb 82%, S 18%"}, {"frequency_cm-1": 76, "symmetry": "B3u", "allowed_in": "infrared", "gruneisen_parameter": 0.5, "slope_cm-1_per_GPa": 1.4, "kinetic_energy_and_motion": "Sb 75%, S 25%"}, {"frequency_cm-1": 84, "symmetry": "B1u", "allowed_in": "infrared", "gruneisen_parameter": -0.4, "slope_cm-1_per_GPa": -1.4, "kinetic_energy_and_motion": "Sb 62%, S 38%"}, {"frequency_cm-1": 90, "symmetry": "B2g", "allowed_in": "Raman", "gruneisen_parameter": 2.2, "slope_cm-1_per_GPa": 7.7, "kinetic_energy_and_motion": "Sb 79%, S 21%"}, {"frequency_cm-1": 105, "symmetry": "Ag", "allowed_in": "Raman", "gruneisen_parameter": 0.4, "slope_cm-1_per_GPa": 1.6, "kinetic_energy_and_motion": "Sb 85%, S 15%"}, {"frequency_cm-1": 111, "symmetry": "B2u", "allowed_in": "infrared", "gruneisen_parameter": 0.6, "slope_cm-1_per_GPa": 2.6, "kinetic_energy_and_motion": "S 72%, Sb 28%; stretches Sb–S"}, {"frequency_cm-1": 115, "symmetry": "B2g", "allowed_in": "Raman", "gruneisen_parameter": 1.5, "slope_cm-1_per_GPa": 6.7, "kinetic_energy_and_motion": "Sb 85%, S 15%"}, {"frequency_cm-1": 121, "symmetry": "Au", "allowed_in": "neither Raman nor infrared", "gruneisen_parameter": 1.2, "slope_cm-1_per_GPa": 6.0, "kinetic_energy_and_motion": "S 83%, Sb 17%; stretches Sb–S"}, {"frequency_cm-1": 122, "symmetry": "B2g", "allowed_in": "Raman", "gruneisen_parameter": 0.1, "slope_cm-1_per_GPa": 0.4, "kinetic_energy_and_motion": "Sb 85%, S 15%"}, {"frequency_cm-1": 125, "symmetry": "B1u", "allowed_in": "infrared", "gruneisen_parameter": 0.9, "slope_cm-1_per_GPa": 4.3, "kinetic_energy_and_motion": "S 57%, Sb 43%"}, {"frequency_cm-1": 127, "symmetry": "Ag", "allowed_in": "Raman", "gruneisen_parameter": 0.8, "slope_cm-1_per_GPa": 4.3, "kinetic_energy_and_motion": "Sb 81%, S 19%"}, {"frequency_cm-1": 130, "symmetry": "B3u", "allowed_in": "infrared", "gruneisen_parameter": 1.1, "slope_cm-1_per_GPa": 5.8, "kinetic_energy_and_motion": "S 67%, Sb 33%"}, {"frequency_cm-1": 158, "symmetry": "B2g", "allowed_in": "Raman", "gruneisen_parameter": 1.4, "slope_cm-1_per_GPa": 9.1, "kinetic_energy_and_motion": "S 95%"}, {"frequency_cm-1": 160, "symmetry": "Ag", "allowed_in": "Raman", "gruneisen_parameter": 1.3, "slope_cm-1_per_GPa": 8.3, "kinetic_energy_and_motion": "S 93%"}, {"frequency_cm-1": 189, "symmetry": "B1g", "allowed_in": "Raman", "gruneisen_parameter": 0.39, "slope_cm-1_per_GPa": 2.9, "kinetic_energy_and_motion": "S 100%; stretches Sb–S"}, {"frequency_cm-1": 190, "symmetry": "Ag", "allowed_in": "Raman", "gruneisen_parameter": 0.65, "slope_cm-1_per_GPa": 4.9, "kinetic_energy_and_motion": "S 96%; stretches Sb–S"}, {"frequency_cm-1": 193, "symmetry": "B3g", "allowed_in": "Raman", "gruneisen_parameter": 0.57, "slope_cm-1_per_GPa": 4.4, "kinetic_energy_and_motion": "S 99%; stretches Sb–S"}, {"frequency_cm-1": 193, "symmetry": "B2g", "allowed_in": "Raman", "gruneisen_parameter": 0.72, "slope_cm-1_per_GPa": 5.5, "kinetic_energy_and_motion": "S 97%; stretches Sb–S"}, {"frequency_cm-1": 202, "symmetry": "B3g", "allowed_in": "Raman", "gruneisen_parameter": 0.33, "slope_cm-1_per_GPa": 2.7, "kinetic_energy_and_motion": "S 95%; stretches Sb–S"}, {"frequency_cm-1": 205, "symmetry": "B1g", "allowed_in": "Raman", "gruneisen_parameter": 0.45, "slope_cm-1_per_GPa": 3.6, "kinetic_energy_and_motion": "S 95%; stretches Sb–S"}, {"frequency_cm-1": 209, "symmetry": "B3u", "allowed_in": "infrared", "gruneisen_parameter": 0.11, "slope_cm-1_per_GPa": 0.9, "kinetic_energy_and_motion": "S 85%, Sb 15%; stretches Sb–S"}, {"frequency_cm-1": 209, "symmetry": "Au", "allowed_in": "neither Raman nor infrared", "gruneisen_parameter": 0.52, "slope_cm-1_per_GPa": 4.3, "kinetic_energy_and_motion": "S 100%; stretches Sb–S"}, {"frequency_cm-1": 209, "symmetry": "B1u", "allowed_in": "infrared", "gruneisen_parameter": 0.08, "slope_cm-1_per_GPa": 0.7, "kinetic_energy_and_motion": "S 85%; stretches Sb–S"}, {"frequency_cm-1": 210, "symmetry": "B2u", "allowed_in": "infrared", "gruneisen_parameter": 0.57, "slope_cm-1_per_GPa": 4.7, "kinetic_energy_and_motion": "S 100%; stretches Sb–S"}, {"frequency_cm-1": 225, "symmetry": "Au", "allowed_in": "neither Raman nor infrared", "gruneisen_parameter": 0.37, "slope_cm-1_per_GPa": 3.3, "kinetic_energy_and_motion": "S 90%; stretches Sb–S"}, {"frequency_cm-1": 228, "symmetry": "B2u", "allowed_in": "infrared", "gruneisen_parameter": 0.43, "slope_cm-1_per_GPa": 3.9, "kinetic_energy_and_motion": "S 90%; stretches Sb–S"}, {"frequency_cm-1": 237, "symmetry": "B1g", "allowed_in": "Raman", "gruneisen_parameter": 0.51, "slope_cm-1_per_GPa": 4.8, "kinetic_energy_and_motion": "S 93%; stretches Sb–S"}, {"frequency_cm-1": 238, "symmetry": "B3g", "allowed_in": "Raman", "gruneisen_parameter": 0.54, "slope_cm-1_per_GPa": 5.1, "kinetic_energy_and_motion": "S 93%; stretches Sb–S"}, {"frequency_cm-1": 247, "symmetry": "B3u", "allowed_in": "infrared", "gruneisen_parameter": 0.42, "slope_cm-1_per_GPa": 4.1, "kinetic_energy_and_motion": "S 82%, Sb 18%; stretches Sb–S"}, {"frequency_cm-1": 250, "symmetry": "B1u", "allowed_in": "infrared", "gruneisen_parameter": 0.53, "slope_cm-1_per_GPa": 5.2, "kinetic_energy_and_motion": "S 82%, Sb 18%; stretches Sb–S"}, {"frequency_cm-1": 257, "symmetry": "Ag", "allowed_in": "Raman", "gruneisen_parameter": 0.45, "slope_cm-1_per_GPa": 4.5, "kinetic_energy_and_motion": "S 86%; stretches Sb–S"}, {"frequency_cm-1": 257, "symmetry": "B2g", "allowed_in": "Raman", "gruneisen_parameter": 0.39, "slope_cm-1_per_GPa": 3.9, "kinetic_energy_and_motion": "S 86%; stretches Sb–S"}, {"frequency_cm-1": 267, "symmetry": "B1u", "allowed_in": "infrared", "gruneisen_parameter": -0.17, "slope_cm-1_per_GPa": -1.8, "kinetic_energy_and_motion": "S 87%; stretches Sb–S"}, {"frequency_cm-1": 272, "symmetry": "B3u", "allowed_in": "infrared", "gruneisen_parameter": -0.08, "slope_cm-1_per_GPa": -0.9, "kinetic_energy_and_motion": "S 88%; stretches Sb–S"}, {"frequency_cm-1": 285, "symmetry": "Ag", "allowed_in": "Raman", "gruneisen_parameter": -0.26, "slope_cm-1_per_GPa": -3.0, "kinetic_energy_and_motion": "S 84%, Sb 16%; stretches Sb–S"}, {"frequency_cm-1": 298, "symmetry": "B2g", "allowed_in": "Raman", "gruneisen_parameter": -0.19, "slope_cm-1_per_GPa": -2.2, "kinetic_energy_and_motion": "S 82%, Sb 18%; stretches Sb–S"}, {"frequency_cm-1": 302, "symmetry": "Ag", "allowed_in": "Raman", "gruneisen_parameter": -0.21, "slope_cm-1_per_GPa": -2.5, "kinetic_energy_and_motion": "S 90%; stretches Sb–S"}, {"frequency_cm-1": 306, "symmetry": "B1u", "allowed_in": "infrared", "gruneisen_parameter": -0.15, "slope_cm-1_per_GPa": -1.9, "kinetic_energy_and_motion": "S 86%; stretches Sb–S"}, {"frequency_cm-1": 312, "symmetry": "B2g", "allowed_in": "Raman", "gruneisen_parameter": 0.03, "slope_cm-1_per_GPa": 0.4, "kinetic_energy_and_motion": "S 89%; stretches Sb–S"}, {"frequency_cm-1": 314, "symmetry": "Ag", "allowed_in": "Raman", "gruneisen_parameter": -0.14, "slope_cm-1_per_GPa": -1.7, "kinetic_energy_and_motion": "S 86%; stretches Sb–S"}, {"frequency_cm-1": 315, "symmetry": "B2g", "allowed_in": "Raman", "gruneisen_parameter": -0.16, "slope_cm-1_per_GPa": -2.0, "kinetic_energy_and_motion": "S 85%, Sb 15%; stretches Sb–S"}, {"frequency_cm-1": 315, "symmetry": "B3u", "allowed_in": "infrared", "gruneisen_parameter": -0.01, "slope_cm-1_per_GPa": -0.1, "kinetic_energy_and_motion": "S 84%, Sb 16%; stretches Sb–S"}, {"frequency_cm-1": 331, "symmetry": "B3u", "allowed_in": "infrared", "gruneisen_parameter": -0.28, "slope_cm-1_per_GPa": -3.7, "kinetic_energy_and_motion": "S 79%, Sb 21%; stretches Sb–S"}, {"frequency_cm-1": 343, "symmetry": "B1u", "allowed_in": "infrared", "gruneisen_parameter": -0.06, "slope_cm-1_per_GPa": -0.8, "kinetic_energy_and_motion": "S 80%, Sb 20%; stretches Sb–S"}], "bulk_modulus_GPa": 25, "percent_change_of_axes_for_1_percent_of_volume": {"a": 0.59, "b": 0.06, "c": 0.35}}, "measured": ["Measured: bulk modulus 26.9 GPa."], "structure": {"cell": {"a": 11.472, "b": 3.841, "c": 11.215}, "sites": [["Sb", "4c", 0.029, 0.25, 0.1734], ["Sb", "4c", 0.3525, 0.25, 0.9652], ["S", "4c", 0.0496, 0.25, 0.6224], ["S", "4c", 0.2048, 0.25, 0.3092], ["S", "4c", 0.376, 0.25, 0.5607]], "relaxed_in": "r²SCAN+rVV10", "starting_structure": "a measured one from the Crystallography Open Database"}, "ground_state": {"method": "r²SCAN+rVV10", "program": "our DFT code", "energy_above_hull_meV_per_atom": 0, "magnetic_order": "none"}, "notes_on_the_results": {"notes": ["This crystal's measured slopes, matched by symmetry and frequency, are from Efthimiopoulos et al. (PMC4822153; a curve's slope at zero pressure).", "A separate calculation of its harmonic spectrum, by frozen waves, found no imaginary mode at its own wavevectors.", "The remaining notes are on the crystal's structure and ground state.", "Only estimates put some other structures of this formula higher, so one may still be lower. They rest partly on a stored DFT result in ABINIT's r²SCAN, shifted by a fit to the scale of our DFT code's r²SCAN+rVV10, and partly on a structure that a learned potential relaxed, and DFT didn't."]}, "run_times": {"this_property": ["Our DFT code, r²SCAN+rVV10 relaxation in a fixed cell, 6 runs (20 atoms, 90 k-points): from 13 s (4 steps) to 34 s (6 steps) on 16 vCPUs (AMD EPYC), summing to 2.6 min.", "Our DFT code, r²SCAN+rVV10 finite-difference Γ-point phonons with their ground state, 3 runs (20 atoms, 32 k-points): 2.0 to 2.5 min each on 16 vCPUs (AMD EPYC), summing to 6.5 min.", "Together these used 2.4 vCPU-hours."]}}